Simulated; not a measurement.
{"formula": "NaCuRhF6", "space_group": "P4_2nm", "property": "relaxed structure and formation energy", "method": {"name": "r²SCAN+U (U = 3 eV on Cu)", "program": "dft", "known_error": "On oxides, oxysalts and halides of mono- and divalent Cu in our tests, each left out of the fit of its elements' energies, it missed measured formation enthalpies by 0.02 eV per atom on average. Its competing phases and elements may have used any of our builds. Put on one zero, their energies agreed within 0.13 meV per atom in nine of ten, but about one magnetic run in fifty ended in another state."}, "notes": ["A learned potential took the relaxation's first steps, and DFT finished it. No distortion of lower symmetry was looked for, except any that an order of spins or orbitals brings, so the crystal may be unstable against one.", "The hull is built from a list of measured and predicted phases of these elements, in the same method. Most of those were relaxed by a learned potential and then loosely by DFT, which in a few left the potential's cell as it was.", "The energies of the metals with a U, and of O₂, F₂ and Cl₂, each have a shift that is fitted to measured formation enthalpies.", "A label such as F1 counts that element's sites, in the structure's order.", "The formation energy is relative to bcc Na, Cu's fitted energy, fcc Rh and F₂'s fitted energy.", "Our list of phases has no other structure of this formula, so none was compared.", "Its gap is called direct or indirect in the zone of the magnetic cell, which is twice as large as the crystal's primitive cell and folds its bands.", "In our tests on five chlorides and bromides, the gap in r²SCAN with a U was up to 1.5 eV too narrow. We have tested no fluoride, whose gap may be several eV too narrow.", "r²SCAN+U can choose the wrong magnetic order, or give one to a crystal that really has none.", "Where Cu is beyond divalent, the gap and the moments can be false: r²SCAN with a U gave both to LaCuO₃, whose films are paramagnetic metals (Wang et al., arXiv:2504.07369, 2025)."], "caution": "Some of these results are doubtful; see the notes after them.", "structure": {"cell": {"a": 4.756, "c": 9.65}, "sites": [["Na", "2a", 0, 0, 0], ["Cu", "2a", 0, 0, 0.3297], ["Rh", "2a", 0, 0, 0.6704], ["F", "4c", 0.1815, 0.1815, 0.5116], ["F", "4c", 0.2106, 0.2106, 0.8231], ["F", "4c", 0.2072, 0.2072, 0.1749]], "relaxed_in": "r²SCAN+U (U = 3 eV on Cu)", "before_relaxation": {"source": "a calculated one from the Alexandria database", "space_group": "P4_2nm", "cell": {"a": 4.866, "c": 9.784}, "sites": [["Na", "2a", 0, 0, 0], ["Cu", "2a", 0, 0, 0.3278], ["Rh", "2a", 0, 0, 0.6689], ["F", "4c", 0.18, 0.18, 0.5089], ["F", "4c", 0.2023, 0.2023, 0.8192], ["F", "4c", 0.2094, 0.2094, 0.1741]]}}, "values": {"formation_energy_eV_per_atom": -2.108, "energy_above_hull_meV_per_atom": 23, "band_gap_eV": 1.21, "gap_is_direct": true, "least_direct_gap_eV": 1.21, "density_g_per_cm3": 4.62, "volume_Å3_per_atom": 12.13, "magnetic_order": "antiferromagnetic", "kind_of_order_is_decided_in_this_method": true, "net_moment_μB_per_formula_unit": 0.0, "dimensions_of_bonding": 3, "is_polar": true, "nearest_neighbours_Å": {"Cu–F": 1.95, "Rh–F": 1.96, "Na–F": 2.15}, "neighbours": {"Na": "6 F (2 at 2.15, 2 at 2.19 and 2 at 2.22 Å) [NaF₆ octahedron, angles 79 to 101°]", "Cu": "6 F (2 at 1.95, 2 at 2.04 and 2 at 2.14 Å) [CuF₆ octahedron, angles 70 to 102°]", "Rh": "6 F (2 at 1.96, 2 at 1.97 and 2 at 2.04 Å) [RhF₆ octahedron, angles 77 to 98°]", "F1": "1 Rh at 1.96 Å, 1 Cu at 2.14 Å and 1 Na at 2.15 Å", "F2": "1 Cu at 1.95 Å, 1 Rh at 2.04 Å and 1 Na at 2.22 Å", "F3": "1 Rh at 1.97 Å, 1 Cu at 2.04 Å and 1 Na at 2.19 Å"}, "shortest_distances_of_other_pairs_Å": {"Na–Rh": 3.18, "Na–Cu": 3.18, "Cu–Rh": 3.29}, "lowest_mixture_of_other_formulas": [{"formula": "NaRhF4", "space_group": "P2_1/c", "share_of_atoms": 0.667, "formation_energy_eV_per_atom": -2.257, "structure_is_by_analogy": true}, {"formula": "CuF2", "space_group": "P2_1/c", "share_of_atoms": 0.333, "formation_energy_eV_per_atom": -1.878, "structure_is_from": "the Materials Project"}], "energy_above_that_mixture_meV_per_atom": 23}, "notes_on_the_results": {"notes": ["Through its 6 F, Na shares edges with 1 Cu and 1 Rh, and corners with 4 Cu and 4 Rh. Through its 6 F, Cu shares edges with 1 Na and 1 Rh, and corners with 4 Na and 4 Rh. Through its 6 F, Rh shares edges with 1 Na and 1 Cu, and corners with 4 Na and 4 Cu.", "Occupations of the d shells' natural orbitals, out of 1 for each spin, with U = 3 eV on Cu: Cu, majority 1.00, 0.99 × 4 and minority 1.00 × 3, 0.99, 0.20.", "The electrons with a U may settle in several states, and this is the lowest that a search found in this cell."]}, "run_times": {"relaxation_and_ground_state": ["The learned potential PET-MAD, first guess at the structure, which DFT may not use (18 atoms): 20 s on 4 vCPUs (Intel Xeon).", "r²SCAN+U single point, 11 runs: from 14 s (18 atoms, 75 k-points, light settings) to 71 s (18 atoms, 192 k-points, spin-polarised) on 4 vCPUs (Intel Xeon), summing to 7.9 min.", "r²SCAN+U single point, 5 runs (spin-polarised): from 11 s (18 atoms, 192 k-points) to 2.2 min (36 atoms, 96 k-points) on 16 vCPUs, summing to 3.9 min.", "r²SCAN+U search for the lowest filling of the orbitals, 2 runs (spin-polarised, light settings): 2.0 min (36 atoms, 12 k-points) and 3.3 min (18 atoms, 18 k-points) on 4 vCPUs (Intel Xeon).", "r²SCAN+U relaxation (18 atoms, 100 k-points, spin-polarised, 7 steps): 51 s on 16 vCPUs (AMD EPYC).", "r²SCAN+U single point with band energies, 2 runs (36 atoms, 96 k-points, spin-polarised): 2.5 min (bands at 21 k-points) and 3.2 min (bands at 75 k-points) on 16 vCPUs.", "Together these used 3.7 vCPU-hours."]}}